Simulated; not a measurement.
{"material": "amorphous Zn₀.₈Sr₀.₂O₁ on GaN", "family": "amorphous insulators on GaN and silicon carbide", "design": {"channel": "GaN", "host": "Zn", "guest": "Sr", "share": 0.2, "nitrogen": 0}, "what": "one periodic stack of amorphous Zn₀.₈Sr₀.₂O₁ and GaN(0001), with two interfaces", "formula": "Ga120Sr14Zn56H18N120O79", "method": "Quenched from the melt with the learned potential PET-MAD, and partly relaxed in r²SCAN with the channel's inner planes held. The barriers use this stack's line-up, HSE06 edges for the channel, and dielectric-dependent PBE0 edges for the vibrating glass. The channel is two mirrored halves, whose backs are capped with hydrogen and face each other across a gap.", "check_against_measurements": {"summary": "Barriers for holes were compared with 18 photoemission values from three groups, mostly of simple oxides on GaN. A change of insulator within one group's values was 0.63 eV off, against 1.03 eV for predicting no change, but among the metal oxides alone it was hardly better than predicting no change. Barriers for electrons failed the same check (1.6 eV off, no better than no change), and oxynitrides, the interface's own dipole and the other properties are unchecked.", "properties": {"barrier for holes": {"bar": "missed, with an error in a change of 0.63 eV, where 0.5 was allowed and predicting no change gives 1.03", "least_change_taken_as_resolved": "0.65 eV"}}, "failed": {"barrier for electrons": "an error in a change of 1.63 eV, against a bar of 0.50 and 1.60 for predicting no change"}}, "known_limit": "Against 12 measured cases on GaN and SiC, ten of this method's conduction edges were within about 0.8 eV, as often high as low. MgO's was about 3 eV too low, and that of an oxide of Al and Ti 1.5 eV too high. So a change in the barrier for electrons between insulators was no better than predicting none.", "caveats": ["By our own rule, a cell is partly crystallised if its cations' strongest Bragg peak is over half a perfect crystal's. Glassy ones have 0.15 to 0.4 of it, and some lie between.", "The hybrid's gaps of these glasses can miss those of real films by about 2 eV either way. Silica's is 9.9 eV against a measured 8.9 (Afanas'ev and Stesmans, 2000), and MgO's barriers on GaN are 2.3 eV for holes and 0.1 for electrons, against a measured 1.2 and 2.8 (Supardan and colleagues, 2019)."], "against_photoemission": "This very pair wasn't compared. In the check's ZnO on GaN, the barrier for holes is 0.71 eV below one group's measured value. This design may miss by another amount.", "quench_ps": 13.8, "partly_crystallised": false, "strongest_bragg_peak_of_the_cations": 0.227, "barriers_ev": {"electrons": -0.543, "holes": 0.89}, "r2scan_gap_at_one_k_point_ev": 1.963, "largest_force_left_ev_angstrom": 0.641, "structure_from_learned_potential": {"lattice_angstrom": [[9.567, 5.524, 0.0], [-9.567, 5.524, 0.0], [0.0, 0.0, 50.512]], "sites_fractional": [["Ga", 0.0019, 0.4947, 0.5542], ["Ga", 0.1639, 0.8327, 0.5572], ["Ga", 0.9959, 0.9979, 0.5553], ["Ga", 0.1667, 0.3328, 0.5548], ["Ga", 0.3344, 0.6643, 0.5548], ["Ga", 0.334, 0.1643, 0.5562], ["Ga", 0.4956, 0.4958, 0.554], ["Ga", 0.6661, 0.8274, 0.5556], ["Ga", 0.4985, 0.9962, 0.5573], ["Ga", 0.6667, 0.3325, 0.5554], ["Ga", 0.8351, 0.6649, 0.5554], ["Ga", 0.8284, 0.1593, 0.5539], ["N", 0.1669, 0.6674, 0.5434], ["N", 0.3324, 0.9966, 0.544], ["N", 0.1666, 0.1644, 0.5432], ["N", 0.3307, 0.4985, 0.5416], ["N", 0.5013, 0.8322, 0.5432], ["N", 0.4986, 0.3293, 0.5428], ["N", 0.6666, 0.6623, 0.5427], ["N", 0.8296, 0.9938, 0.5421], ["N", 0.6624, 0.1627, 0.5428], ["N", 0.8355, 0.4983, 0.5426], ["N", 1.0, 0.8325, 0.543], ["N", 0.9973, 0.3266, 0.5422], ["Ga", 0.1669, 0.6675, 0.5044], ["Ga", 0.3333, 0.9994, 0.5048], ["Ga", 0.1669, 0.1663, 0.5044], ["Ga", 0.3329, 0.5, 0.5035], ["Ga", 0.5006, 0.8338, 0.5044], ["Ga", 0.4998, 0.3324, 0.5041], ["Ga", 0.667, 0.6665, 0.5041], ["Ga", 0.8329, 0.9988, 0.5038], ["Ga", 0.6655, 0.1659, 0.5043], ["Ga", 0.8334, 0.4998, 0.5041], ["Ga", 0.0003, 0.8332, 0.5043], ["Ga", 0.9998, 0.3325, 0.5037], ["N", 0.0, 0.5, 0.4914], ["N", 0.1667, 0.8333, 0.4914], ["N", 0.0, 0.0, 0.4914], ["N", 0.1667, 0.3333, 0.4914], ["N", 0.3333, 0.6667, 0.4914], ["N", 0.3333, 0.1667, 0.4914], ["N", 0.5, 0.5, 0.4914], ["N", 0.6667, 0.8333, 0.4914], ["N", 0.5, 0.0, 0.4914], ["N", 0.6667, 0.3333, 0.4914], ["N", 0.8333, 0.6667, 0.4914], ["N", 0.8333, 0.1667, 0.4914], ["Ga", 0.0, 0.5, 0.4526], ["Ga", 0.1667, 0.8333, 0.4526], ["Ga", 0.0, 0.0, 0.4526], ["Ga", 0.1667, 0.3333, 0.4526], ["Ga", 0.3333, 0.6667, 0.4526], ["Ga", 0.3333, 0.1667, 0.4526], ["Ga", 0.5, 0.5, 0.4526], ["Ga", 0.6667, 0.8333, 0.4526], ["Ga", 0.5, 0.0, 0.4526], ["Ga", 0.6667, 0.3333, 0.4526], ["Ga", 0.8333, 0.6667, 0.4526], ["Ga", 0.8333, 0.1667, 0.4526], ["N", 0.1667, 0.6667, 0.44], ["N", 0.3333, 1.0, 0.44], ["N", 0.1667, 0.1667, 0.44], ["N", 0.3333, 0.5, 0.44], ["N", 0.5, 0.8333, 0.44], ["N", 0.5, 0.3333, 0.44], ["N", 0.6667, 0.6667, 0.44], ["N", 0.8333, 1.0, 0.44], ["N", 0.6667, 0.1667, 0.44], ["N", 0.8333, 0.5, 0.44], ["N", 0.0, 0.8333, 0.44], ["N", 1.0, 0.3333, 0.44], ["Ga", 0.1667, 0.6667, 0.4012], ["Ga", 0.3333, 1.0, 0.4012], ["Ga", 0.1667, 0.1667, 0.4012], ["Ga", 0.3333, 0.5, 0.4012], ["Ga", 0.5, 0.8333, 0.4012], ["Ga", 0.5, 0.3333, 0.4012], ["Ga", 0.6667, 0.6667, 0.4012], ["Ga", 0.8333, 1.0, 0.4012], ["Ga", 0.6667, 0.1667, 0.4012], ["Ga", 0.8333, 0.5, 0.4012], ["Ga", 0.0, 0.8333, 0.4012], ["Ga", 1.0, 0.3333, 0.4012], ["N", 0.0, 0.5, 0.3885], ["N", 0.1667, 0.8333, 0.3885], ["N", 0.0, 0.0, 0.3885], ["N", 0.1667, 0.3333, 0.3885], ["N", 0.3333, 0.6667, 0.3885], ["N", 0.3333, 0.1667, 0.3885], ["N", 0.5, 0.5, 0.3885], ["N", 0.6667, 0.8333, 0.3885], ["N", 0.5, 0.0, 0.3885], ["N", 0.6667, 0.3333, 0.3885], ["N", 0.8333, 0.6667, 0.3885], ["N", 0.8333, 0.1667, 0.3885], ["Ga", 0.0, 0.5, 0.3498], ["Ga", 0.1667, 0.8333, 0.3498], ["Ga", 0.0, 0.0, 0.3498], ["Ga", 0.1667, 0.3333, 0.3498], ["Ga", 0.3333, 0.6667, 0.3498], ["Ga", 0.3333, 0.1667, 0.3498], ["Ga", 0.5, 0.5, 0.3498], ["Ga", 0.6667, 0.8333, 0.3498], ["Ga", 0.5, 0.0, 0.3498], ["Ga", 0.6667, 0.3333, 0.3498], ["Ga", 0.8333, 0.6667, 0.3498], ["Ga", 0.8333, 0.1667, 0.3498], ["N", 0.1667, 0.6667, 0.3371], ["N", 0.3333, 1.0, 0.3371], ["N", 0.1667, 0.1667, 0.3371], ["N", 0.3333, 0.5, 0.3371], ["N", 0.5, 0.8333, 0.3371], ["N", 0.5, 0.3333, 0.3371], ["N", 0.6667, 0.6667, 0.3371], ["N", 0.8333, 1.0, 0.3371], ["N", 0.6667, 0.1667, 0.3371], ["N", 0.8333, 0.5, 0.3371], ["N", 0.0, 0.8333, 0.3371], ["N", 1.0, 0.3333, 0.3371], ["H", 0.3333, 1.0, 0.3169], ["H", 0.1667, 0.1667, 0.3169], ["H", 0.3333, 0.5, 0.3169], ["H", 0.5, 0.8333, 0.3169], ["H", 0.6667, 0.6667, 0.3169], ["H", 0.6667, 0.1667, 0.3169], ["H", 0.8333, 0.5, 0.3169], ["H", 0.0, 0.8333, 0.3169], ["H", 1.0, 0.3333, 0.3169], ["Ga", 0.0018, 0.5004, 0.999], ["Ga", 0.1638, 0.8304, 0.997], ["Ga", 0.0007, 0.9999, 0.0032], ["Ga", 0.1654, 0.3311, 0.9998], ["Ga", 0.3299, 0.663, 0.9994], ["Ga", 0.3316, 0.1638, 0.0017], ["Ga", 0.4994, 0.4994, 0.9996], ["Ga", 0.6598, 0.829, 0.9987], ["Ga", 0.4973, 0.9983, 0.0], ["Ga", 0.669, 0.3323, 0.0012], ["Ga", 0.8322, 0.6676, 0.0006], ["Ga", 0.833, 0.162, 0.0007], ["N", 0.1663, 0.6674, 0.0119], ["N", 0.329, 0.9945, 0.0124], ["N", 0.1672, 0.1682, 0.014], ["N", 0.3322, 0.4982, 0.0123], ["N", 0.496, 0.8304, 0.0122], ["N", 0.5013, 0.3332, 0.0128], ["N", 0.6642, 0.6661, 0.0124], ["N", 0.8281, 0.9936, 0.0131], ["N", 0.6661, 0.164, 0.0128], ["N", 0.8347, 0.5005, 0.0126], ["N", 0.0014, 0.8315, 0.0129], ["N", 0.9989, 0.3319, 0.0122], ["Ga", 0.1668, 0.6674, 0.0507], ["Ga", 0.3322, 0.9982, 0.0511], ["Ga", 0.1672, 0.1677, 0.0521], ["Ga", 0.3333, 0.4999, 0.0511], ["Ga", 0.4996, 0.8328, 0.051], ["Ga", 0.5004, 0.3338, 0.0514], ["Ga", 0.6664, 0.667, 0.0511], ["Ga", 0.8318, 0.9987, 0.0516], ["Ga", 0.6665, 0.1661, 0.0515], ["Ga", 0.8341, 0.5003, 0.0513], ["Ga", 0.001, 0.8326, 0.0514], ["Ga", 0.0001, 0.3336, 0.0511], ["N", 0.0, 0.5, 0.0641], ["N", 0.1667, 0.8333, 0.0641], ["N", 0.0, 0.0, 0.0641], ["N", 0.1667, 0.3333, 0.0641], ["N", 0.3333, 0.6667, 0.0641], ["N", 0.3333, 0.1667, 0.0641], ["N", 0.5, 0.5, 0.0641], ["N", 0.6667, 0.8333, 0.0641], ["N", 0.5, 0.0, 0.0641], ["N", 0.6667, 0.3333, 0.0641], ["N", 0.8333, 0.6667, 0.0641], ["N", 0.8333, 0.1667, 0.0641], ["Ga", 0.0, 0.5, 0.1028], ["Ga", 0.1667, 0.8333, 0.1028], ["Ga", 0.0, 0.0, 0.1028], ["Ga", 0.1667, 0.3333, 0.1028], ["Ga", 0.3333, 0.6667, 0.1028], ["Ga", 0.3333, 0.1667, 0.1028], ["Ga", 0.5, 0.5, 0.1028], ["Ga", 0.6667, 0.8333, 0.1028], ["Ga", 0.5, 0.0, 0.1028], ["Ga", 0.6667, 0.3333, 0.1028], ["Ga", 0.8333, 0.6667, 0.1028], ["Ga", 0.8333, 0.1667, 0.1028], ["N", 0.1667, 0.6667, 0.1155], ["N", 0.3333, 1.0, 0.1155], ["N", 0.1667, 0.1667, 0.1155], ["N", 0.3333, 0.5, 0.1155], ["N", 0.5, 0.8333, 0.1155], ["N", 0.5, 0.3333, 0.1155], ["N", 0.6667, 0.6667, 0.1155], ["N", 0.8333, 1.0, 0.1155], ["N", 0.6667, 0.1667, 0.1155], ["N", 0.8333, 0.5, 0.1155], ["N", 0.0, 0.8333, 0.1155], ["N", 1.0, 0.3333, 0.1155], ["Ga", 0.1667, 0.6667, 0.1543], ["Ga", 0.3333, 1.0, 0.1543], ["Ga", 0.1667, 0.1667, 0.1543], ["Ga", 0.3333, 0.5, 0.1543], ["Ga", 0.5, 0.8333, 0.1543], ["Ga", 0.5, 0.3333, 0.1543], ["Ga", 0.6667, 0.6667, 0.1543], ["Ga", 0.8333, 1.0, 0.1543], ["Ga", 0.6667, 0.1667, 0.1543], ["Ga", 0.8333, 0.5, 0.1543], ["Ga", 0.0, 0.8333, 0.1543], ["Ga", 1.0, 0.3333, 0.1543], ["N", 0.0, 0.5, 0.1669], ["N", 0.1667, 0.8333, 0.1669], ["N", 0.0, 0.0, 0.1669], ["N", 0.1667, 0.3333, 0.1669], ["N", 0.3333, 0.6667, 0.1669], ["N", 0.3333, 0.1667, 0.1669], ["N", 0.5, 0.5, 0.1669], ["N", 0.6667, 0.8333, 0.1669], ["N", 0.5, 0.0, 0.1669], ["N", 0.6667, 0.3333, 0.1669], ["N", 0.8333, 0.6667, 0.1669], ["N", 0.8333, 0.1667, 0.1669], ["Ga", 0.0, 0.5, 0.2057], ["Ga", 0.1667, 0.8333, 0.2057], ["Ga", 0.0, 0.0, 0.2057], ["Ga", 0.1667, 0.3333, 0.2057], ["Ga", 0.3333, 0.6667, 0.2057], ["Ga", 0.3333, 0.1667, 0.2057], ["Ga", 0.5, 0.5, 0.2057], ["Ga", 0.6667, 0.8333, 0.2057], ["Ga", 0.5, 0.0, 0.2057], ["Ga", 0.6667, 0.3333, 0.2057], ["Ga", 0.8333, 0.6667, 0.2057], ["Ga", 0.8333, 0.1667, 0.2057], ["N", 0.1667, 0.6667, 0.2183], ["N", 0.3333, 1.0, 0.2183], ["N", 0.1667, 0.1667, 0.2183], ["N", 0.3333, 0.5, 0.2183], ["N", 0.5, 0.8333, 0.2183], ["N", 0.5, 0.3333, 0.2183], ["N", 0.6667, 0.6667, 0.2183], ["N", 0.8333, 1.0, 0.2183], ["N", 0.6667, 0.1667, 0.2183], ["N", 0.8333, 0.5, 0.2183], ["N", 0.0, 0.8333, 0.2183], ["N", 1.0, 0.3333, 0.2183], ["H", 0.3333, 1.0, 0.2385], ["H", 0.1667, 0.1667, 0.2385], ["H", 0.3333, 0.5, 0.2385], ["H", 0.5, 0.8333, 0.2385], ["H", 0.6667, 0.6667, 0.2385], ["H", 0.6667, 0.1667, 0.2385], ["H", 0.8333, 0.5, 0.2385], ["H", 0.0, 0.8333, 0.2385], ["H", 1.0, 0.3333, 0.2385], ["O", 0.9816, 0.7106, 0.7372], ["O", 0.3094, 0.3998, 0.6397], ["O", 0.8992, 0.6442, 0.7943], ["Zn", 0.995, 0.2929, 0.6069], ["O", 0.6285, 0.5093, 0.7526], ["O", 0.4769, 0.4911, 0.5899], ["O", 0.5043, 0.2105, 0.7338], ["Zn", 0.0005, 0.0532, 0.897], ["O", 0.0066, 0.5092, 0.9625], ["Sr", 0.0766, 0.5836, 0.7734], ["O", 0.404, 0.9478, 0.6791], ["Zn", 0.8691, 0.3245, 0.7303], ["O", 0.6982, 0.2456, 0.8384], ["O", 0.615, 0.6452, 0.8828], ["Zn", 0.4285, 0.5346, 0.8745], ["Sr", 0.3331, 0.7948, 0.8532], ["O", 0.0015, 0.9474, 0.807], ["Zn", 0.8298, 0.9792, 0.9501], ["Sr", 0.185, 0.7895, 0.7095], ["O", 0.8298, 0.6504, 0.5921], ["O", 0.1813, 0.1106, 0.9129], ["Zn", 0.2033, 0.4284, 0.8244], ["Sr", 0.3936, 0.0583, 0.6362], ["Zn", 0.5204, 0.1391, 0.8182], ["Zn", 0.854, 0.4918, 0.6043], ["O", 0.5317, 0.8113, 0.6465], ["O", 0.4192, 0.3513, 0.8641], ["O", 0.8218, 0.8903, 0.647], ["Zn", 0.8231, 0.9786, 0.6109], ["Zn", 0.3306, 0.4919, 0.9466], ["Zn", 0.6994, 0.3909, 0.6444], ["O", 0.2223, 0.0305, 0.7132], ["Zn", 0.7311, 0.7898, 0.8601], ["Zn", 0.1637, 0.6747, 0.6063], ["Sr", 0.0208, 0.1691, 0.7821], ["O", 0.04, 0.3141, 0.7395], ["O", 0.0941, 0.5456, 0.9071], ["O", 0.6761, 0.3322, 0.9638], ["O", 0.8404, 0.0999, 0.8171], ["Zn", 0.3072, 0.197, 0.8432], ["O", 0.1725, 0.3451, 0.5914], ["Zn", 0.4664, 0.43, 0.6595], ["Zn", 0.9563, 0.5644, 0.8897], ["Zn", 0.8458, 0.5142, 0.9507], ["Zn", 0.1894, 0.6759, 0.9379], ["O", 0.521, 0.0006, 0.7948], ["O", 0.683, 0.3339, 0.5916], ["Zn", 0.0501, 0.8963, 0.7503], ["O", 0.5063, 0.9932, 0.5945], ["Zn", 0.0062, 0.6623, 0.8257], ["O", 0.1529, 0.8352, 0.5949], ["O", 0.8874, 0.9686, 0.8655], ["O", 0.6243, 0.8915, 0.7192], ["O", 0.3317, 0.166, 0.9655], ["O", 0.8209, 0.1409, 0.5906], ["Zn", 0.3381, 0.2839, 0.8994], ["O", 0.0062, 0.2383, 0.8883], ["O", 0.6547, 0.5495, 0.6408], ["O", 0.517, 0.2991, 0.8002], ["Zn", 0.5365, 0.6002, 0.7684], ["Zn", 0.2385, 0.4155, 0.7444], ["Zn", 0.6733, 0.3275, 0.9084], ["Sr", 0.7638, 0.1072, 0.8701], ["O", 0.2639, 0.6261, 0.6941], ["Zn", 0.2298, 0.1397, 0.681], ["O", 0.6451, 0.8274, 0.9612], ["O", 0.3624, 0.8169, 0.9163], ["Zn", 0.8594, 0.2918, 0.8186], ["Sr", 0.9382, 0.7558, 0.6349], ["Zn", 0.6489, 0.62, 0.6051], ["O", 0.6363, 0.1983, 0.6427], ["Zn", 0.4536, 0.7936, 0.7361], ["O", 0.8834, 0.8953, 0.9218], ["O", 0.0401, 0.4018, 0.805], ["O", 0.8345, 0.673, 0.964], ["O", 0.4866, 0.2652, 0.9162], ["Sr", 0.6436, 0.4239, 0.7083], ["Zn", 0.6754, 0.1678, 0.6067], ["O", 0.9822, 0.9912, 0.5917], ["O", 0.8262, 0.1428, 0.964], ["O", 0.1916, 0.7642, 0.812], ["Zn", 0.3134, 0.1418, 0.7466], ["Zn", 0.3632, 0.3298, 0.7945], ["Zn", 0.429, 0.0981, 0.702], ["Zn", 0.1736, 0.943, 0.8099], ["O", 0.1672, 0.3273, 0.9628], ["O", 0.3172, 0.4482, 0.9092], ["Zn", 0.5186, 0.6687, 0.8221], ["O", 0.0853, 0.1896, 0.686], ["O", 0.3272, 0.0417, 0.8357], ["O", 0.3266, 0.1585, 0.5936], ["Zn", 0.9903, 0.8443, 0.9479], ["Zn", 0.509, 0.8282, 0.6087], ["Zn", 0.3292, 0.3217, 0.6068], ["Sr", 0.6852, 0.0582, 0.6749], ["O", 0.2758, 0.5431, 0.8557], ["O", 0.0075, 0.0096, 0.967], ["O", 0.2233, 0.9821, 0.7712], ["Zn", 0.6675, 0.154, 0.9494], ["O", 0.8124, 0.3962, 0.7583], ["O", 0.3925, 0.5208, 0.7998], ["O", 0.9438, 0.9943, 0.7444], ["O", 0.6778, 0.8015, 0.7796], ["O", 0.0158, 0.4862, 0.5912], ["O", 0.4354, 0.2523, 0.6758], ["O", 0.1806, 0.2353, 0.8226], ["Sr", 0.9822, 0.3218, 0.933], ["Zn", 0.4112, 0.5955, 0.7017], ["Zn", 0.3448, 0.8997, 0.7791], ["Zn", 0.9849, 0.0613, 0.8344], ["O", 0.6648, 0.8105, 0.5929], ["Zn", 0.7427, 0.8905, 0.7455], ["O", 0.8089, 0.2989, 0.6959], ["O", 0.2586, 0.2699, 0.7612], ["Zn", 0.3555, 0.7532, 0.6642], ["O", 0.8005, 0.5205, 0.9134], ["Zn", 0.4818, 0.8301, 0.9452], ["Zn", 0.824, 0.5903, 0.759], ["O", 0.4996, 0.0018, 0.9634], ["O", 0.2072, 0.6261, 0.6396], ["Zn", 0.1471, 0.0124, 0.6063], ["Sr", 0.0336, 0.4133, 0.6677], ["O", 0.1505, 0.8243, 0.9592], ["O", 0.3379, 0.6767, 0.5916], ["O", 0.1419, 0.0162, 0.6458], ["O", 0.4035, 0.5854, 0.7406], ["Zn", 0.1558, 0.4309, 0.8859], ["Zn", 0.1697, 0.1637, 0.9493], ["Zn", 0.61, 0.3202, 0.7664], ["Zn", 0.027, 0.1458, 0.7204], ["Zn", 0.2901, 0.5293, 0.6179], ["O", 0.5557, 0.583, 0.6864], ["Zn", 0.5002, 0.3277, 0.9523], ["Zn", 0.8279, 0.7749, 0.8011], ["O", 0.931, 0.1959, 0.64], ["O", 0.6938, 0.6752, 0.8281], ["O", 0.911, 0.5824, 0.8559], ["Zn", 0.9982, 0.0773, 0.6536], ["O", 0.7252, 0.1908, 0.9127], ["O", 0.5634, 0.8397, 0.8402], ["O", 0.897, 0.5172, 0.6427], ["Sr", 0.3357, 0.0118, 0.9302], ["Zn", 0.6446, 0.7285, 0.6588], ["O", 0.4971, 0.4942, 0.9625], ["Sr", 0.6616, 0.4572, 0.8439], ["O", 0.2912, 0.772, 0.7501], ["Zn", 0.6543, 0.9491, 0.8072], ["Sr", 0.6737, 0.6591, 0.9277], ["O", 0.3264, 0.6529, 0.9624]]}, "structure_after_r2scan": {"lattice_angstrom": [[9.567, 5.524, 0.0], [-9.567, 5.524, 0.0], [0.0, 0.0, 50.512]], "sites_fractional": [["Ga", 0.9996, 0.4995, 0.5553], ["Ga", 0.1637, 0.8347, 0.5577], ["Ga", 0.9954, 0.9987, 0.5556], ["Ga", 0.1663, 0.3362, 0.5559], ["Ga", 0.3333, 0.6669, 0.5557], ["Ga", 0.3344, 0.168, 0.5561], ["Ga", 0.495, 0.498, 0.554], ["Ga", 0.6643, 0.8323, 0.5551], ["Ga", 0.4983, 0.0003, 0.5573], ["Ga", 0.6667, 0.335, 0.5555], ["Ga", 0.8339, 0.6676, 0.5551], ["Ga", 0.8305, 0.1641, 0.5545], ["N", 0.1662, 0.6694, 0.5438], ["N", 0.3316, 0.9993, 0.5441], ["N", 0.1655, 0.1673, 0.5437], ["N", 0.3298, 0.5012, 0.542], ["N", 0.4989, 0.8349, 0.5432], ["N", 0.499, 0.3323, 0.5426], ["N", 0.6653, 0.6663, 0.5426], ["N", 0.8304, 0.9981, 0.5424], ["N", 0.6638, 0.1655, 0.543], ["N", 0.8342, 0.5009, 0.5425], ["N", 0.0003, 0.8347, 0.543], ["N", 0.998, 0.3322, 0.5429], ["Ga", 0.1667, 0.6676, 0.5047], ["Ga", 0.3331, 0.9996, 0.5049], ["Ga", 0.1667, 0.167, 0.5046], ["Ga", 0.3325, 0.5003, 0.5038], ["Ga", 0.4999, 0.8339, 0.5044], ["Ga", 0.4999, 0.3328, 0.5041], ["Ga", 0.6668, 0.6669, 0.5041], ["Ga", 0.8331, 0.9996, 0.5039], ["Ga", 0.6658, 0.1662, 0.5044], ["Ga", 0.8335, 0.5001, 0.5041], ["Ga", 0.0006, 0.8335, 0.5044], ["Ga", 0.0001, 0.3334, 0.5042], ["N", 0.0, 0.5, 0.4914], ["N", 0.1667, 0.8333, 0.4914], ["N", 0.0, 0.0, 0.4914], ["N", 0.1667, 0.3333, 0.4914], ["N", 0.3333, 0.6667, 0.4914], ["N", 0.3333, 0.1667, 0.4914], ["N", 0.5, 0.5, 0.4914], ["N", 0.6667, 0.8333, 0.4914], ["N", 0.5, 0.0, 0.4914], ["N", 0.6667, 0.3333, 0.4914], ["N", 0.8333, 0.6667, 0.4914], ["N", 0.8333, 0.1667, 0.4914], ["Ga", 0.0, 0.5, 0.4526], ["Ga", 0.1667, 0.8333, 0.4526], ["Ga", 0.0, 0.0, 0.4526], ["Ga", 0.1667, 0.3333, 0.4526], ["Ga", 0.3333, 0.6667, 0.4526], ["Ga", 0.3333, 0.1667, 0.4526], ["Ga", 0.5, 0.5, 0.4526], ["Ga", 0.6667, 0.8333, 0.4526], ["Ga", 0.5, 0.0, 0.4526], ["Ga", 0.6667, 0.3333, 0.4526], ["Ga", 0.8333, 0.6667, 0.4526], ["Ga", 0.8333, 0.1667, 0.4526], ["N", 0.1667, 0.6667, 0.44], ["N", 0.3333, 1.0, 0.44], ["N", 0.1667, 0.1667, 0.44], ["N", 0.3333, 0.5, 0.44], ["N", 0.5, 0.8333, 0.44], ["N", 0.5, 0.3333, 0.44], ["N", 0.6667, 0.6667, 0.44], ["N", 0.8333, 1.0, 0.44], ["N", 0.6667, 0.1667, 0.44], ["N", 0.8333, 0.5, 0.44], ["N", 0.0, 0.8333, 0.44], ["N", 1.0, 0.3333, 0.44], ["Ga", 0.1667, 0.6667, 0.4012], ["Ga", 0.3333, 1.0, 0.4012], ["Ga", 0.1667, 0.1667, 0.4012], ["Ga", 0.3333, 0.5, 0.4012], ["Ga", 0.5, 0.8333, 0.4012], ["Ga", 0.5, 0.3333, 0.4012], ["Ga", 0.6667, 0.6667, 0.4012], ["Ga", 0.8333, 1.0, 0.4012], ["Ga", 0.6667, 0.1667, 0.4012], ["Ga", 0.8333, 0.5, 0.4012], ["Ga", 0.0, 0.8333, 0.4012], ["Ga", 1.0, 0.3333, 0.4012], ["N", 0.0, 0.5, 0.3885], ["N", 0.1667, 0.8333, 0.3885], ["N", 0.0, 0.0, 0.3885], ["N", 0.1667, 0.3333, 0.3885], ["N", 0.3333, 0.6667, 0.3885], ["N", 0.3333, 0.1667, 0.3885], ["N", 0.5, 0.5, 0.3885], ["N", 0.6667, 0.8333, 0.3885], ["N", 0.5, 0.0, 0.3885], ["N", 0.6667, 0.3333, 0.3885], ["N", 0.8333, 0.6667, 0.3885], ["N", 0.8333, 0.1667, 0.3885], ["Ga", 0.0, 0.5, 0.3498], ["Ga", 0.1667, 0.8333, 0.3498], ["Ga", 0.0, 0.0, 0.3498], ["Ga", 0.1667, 0.3333, 0.3498], ["Ga", 0.3333, 0.6667, 0.3498], ["Ga", 0.3333, 0.1667, 0.3498], ["Ga", 0.5, 0.5, 0.3498], ["Ga", 0.6667, 0.8333, 0.3498], ["Ga", 0.5, 0.0, 0.3498], ["Ga", 0.6667, 0.3333, 0.3498], ["Ga", 0.8333, 0.6667, 0.3498], ["Ga", 0.8333, 0.1667, 0.3498], ["N", 0.1667, 0.6667, 0.3371], ["N", 0.3333, 1.0, 0.3371], ["N", 0.1667, 0.1667, 0.3371], ["N", 0.3333, 0.5, 0.3371], ["N", 0.5, 0.8333, 0.3371], ["N", 0.5, 0.3333, 0.3371], ["N", 0.6667, 0.6667, 0.3371], ["N", 0.8333, 1.0, 0.3371], ["N", 0.6667, 0.1667, 0.3371], ["N", 0.8333, 0.5, 0.3371], ["N", 0.0, 0.8333, 0.3371], ["N", 1.0, 0.3333, 0.3371], ["H", 0.3333, 1.0, 0.3169], ["H", 0.1667, 0.1667, 0.3169], ["H", 0.3333, 0.5, 0.3169], ["H", 0.5, 0.8333, 0.3169], ["H", 0.6667, 0.6667, 0.3169], ["H", 0.6667, 0.1667, 0.3169], ["H", 0.8333, 0.5, 0.3169], ["H", 0.0, 0.8333, 0.3169], ["H", 1.0, 0.3333, 0.3169], ["Ga", 0.0019, 0.5029, 0.9985], ["Ga", 0.1637, 0.8328, 0.9969], ["Ga", 0.0012, 0.0027, 0.0028], ["Ga", 0.1652, 0.3336, 0.9993], ["Ga", 0.3301, 0.6657, 0.9991], ["Ga", 0.3319, 0.1664, 0.0013], ["Ga", 0.4996, 0.5012, 0.9995], ["Ga", 0.6604, 0.832, 0.9982], ["Ga", 0.4976, 0.0007, 0.9996], ["Ga", 0.6689, 0.3338, 0.0011], ["Ga", 0.8327, 0.6704, 0.0004], ["Ga", 0.8332, 0.1643, 1.0], ["N", 0.1662, 0.6694, 0.0117], ["N", 0.3295, 0.997, 0.0121], ["N", 0.1677, 0.1709, 0.0137], ["N", 0.3323, 0.5005, 0.0121], ["N", 0.4965, 0.8328, 0.012], ["N", 0.5016, 0.3352, 0.0127], ["N", 0.6644, 0.6687, 0.0122], ["N", 0.8286, 0.9963, 0.0127], ["N", 0.6665, 0.1656, 0.0126], ["N", 0.835, 0.5028, 0.0124], ["N", 0.0018, 0.8342, 0.0127], ["N", 0.9987, 0.3343, 0.0119], ["Ga", 0.1667, 0.6676, 0.0506], ["Ga", 0.3322, 0.9985, 0.0509], ["Ga", 0.1672, 0.1681, 0.0519], ["Ga", 0.3332, 0.5001, 0.0509], ["Ga", 0.4996, 0.8331, 0.0508], ["Ga", 0.5004, 0.3341, 0.0514], ["Ga", 0.6663, 0.6673, 0.051], ["Ga", 0.8318, 0.999, 0.0513], ["Ga", 0.6665, 0.1662, 0.0513], ["Ga", 0.8342, 0.5006, 0.0511], ["Ga", 0.0011, 0.833, 0.0513], ["Ga", 0.0, 0.3338, 0.0509], ["N", 0.0, 0.5, 0.0641], ["N", 0.1667, 0.8333, 0.0641], ["N", 0.0, 0.0, 0.0641], ["N", 0.1667, 0.3333, 0.0641], ["N", 0.3333, 0.6667, 0.0641], ["N", 0.3333, 0.1667, 0.0641], ["N", 0.5, 0.5, 0.0641], ["N", 0.6667, 0.8333, 0.0641], ["N", 0.5, 0.0, 0.0641], ["N", 0.6667, 0.3333, 0.0641], ["N", 0.8333, 0.6667, 0.0641], ["N", 0.8333, 0.1667, 0.0641], ["Ga", 0.0, 0.5, 0.1028], ["Ga", 0.1667, 0.8333, 0.1028], ["Ga", 0.0, 0.0, 0.1028], ["Ga", 0.1667, 0.3333, 0.1028], ["Ga", 0.3333, 0.6667, 0.1028], ["Ga", 0.3333, 0.1667, 0.1028], ["Ga", 0.5, 0.5, 0.1028], ["Ga", 0.6667, 0.8333, 0.1028], ["Ga", 0.5, 0.0, 0.1028], ["Ga", 0.6667, 0.3333, 0.1028], ["Ga", 0.8333, 0.6667, 0.1028], ["Ga", 0.8333, 0.1667, 0.1028], ["N", 0.1667, 0.6667, 0.1155], ["N", 0.3333, 1.0, 0.1155], ["N", 0.1667, 0.1667, 0.1155], ["N", 0.3333, 0.5, 0.1155], ["N", 0.5, 0.8333, 0.1155], ["N", 0.5, 0.3333, 0.1155], ["N", 0.6667, 0.6667, 0.1155], ["N", 0.8333, 1.0, 0.1155], ["N", 0.6667, 0.1667, 0.1155], ["N", 0.8333, 0.5, 0.1155], ["N", 0.0, 0.8333, 0.1155], ["N", 1.0, 0.3333, 0.1155], ["Ga", 0.1667, 0.6667, 0.1543], ["Ga", 0.3333, 1.0, 0.1543], ["Ga", 0.1667, 0.1667, 0.1543], ["Ga", 0.3333, 0.5, 0.1543], ["Ga", 0.5, 0.8333, 0.1543], ["Ga", 0.5, 0.3333, 0.1543], ["Ga", 0.6667, 0.6667, 0.1543], ["Ga", 0.8333, 1.0, 0.1543], ["Ga", 0.6667, 0.1667, 0.1543], ["Ga", 0.8333, 0.5, 0.1543], ["Ga", 0.0, 0.8333, 0.1543], ["Ga", 1.0, 0.3333, 0.1543], ["N", 0.0, 0.5, 0.1669], ["N", 0.1667, 0.8333, 0.1669], ["N", 0.0, 0.0, 0.1669], ["N", 0.1667, 0.3333, 0.1669], ["N", 0.3333, 0.6667, 0.1669], ["N", 0.3333, 0.1667, 0.1669], ["N", 0.5, 0.5, 0.1669], ["N", 0.6667, 0.8333, 0.1669], ["N", 0.5, 0.0, 0.1669], ["N", 0.6667, 0.3333, 0.1669], ["N", 0.8333, 0.6667, 0.1669], ["N", 0.8333, 0.1667, 0.1669], ["Ga", 0.0, 0.5, 0.2057], ["Ga", 0.1667, 0.8333, 0.2057], ["Ga", 0.0, 0.0, 0.2057], ["Ga", 0.1667, 0.3333, 0.2057], ["Ga", 0.3333, 0.6667, 0.2057], ["Ga", 0.3333, 0.1667, 0.2057], ["Ga", 0.5, 0.5, 0.2057], ["Ga", 0.6667, 0.8333, 0.2057], ["Ga", 0.5, 0.0, 0.2057], ["Ga", 0.6667, 0.3333, 0.2057], ["Ga", 0.8333, 0.6667, 0.2057], ["Ga", 0.8333, 0.1667, 0.2057], ["N", 0.1667, 0.6667, 0.2183], ["N", 0.3333, 1.0, 0.2183], ["N", 0.1667, 0.1667, 0.2183], ["N", 0.3333, 0.5, 0.2183], ["N", 0.5, 0.8333, 0.2183], ["N", 0.5, 0.3333, 0.2183], ["N", 0.6667, 0.6667, 0.2183], ["N", 0.8333, 1.0, 0.2183], ["N", 0.6667, 0.1667, 0.2183], ["N", 0.8333, 0.5, 0.2183], ["N", 0.0, 0.8333, 0.2183], ["N", 1.0, 0.3333, 0.2183], ["H", 0.3333, 1.0, 0.2385], ["H", 0.1667, 0.1667, 0.2385], ["H", 0.3333, 0.5, 0.2385], ["H", 0.5, 0.8333, 0.2385], ["H", 0.6667, 0.6667, 0.2385], ["H", 0.6667, 0.1667, 0.2385], ["H", 0.8333, 0.5, 0.2385], ["H", 0.0, 0.8333, 0.2385], ["H", 1.0, 0.3333, 0.2385], ["O", 0.0015, 0.7492, 0.7494], ["O", 0.3282, 0.4137, 0.6413], ["O", 0.8706, 0.6343, 0.8023], ["Zn", 0.9976, 0.3241, 0.608], ["O", 0.6321, 0.5402, 0.757], ["O", 0.4761, 0.4956, 0.5898], ["O", 0.4965, 0.2131, 0.7359], ["Zn", 0.0157, 0.07, 0.8952], ["O", 0.006, 0.5144, 0.9618], ["Sr", 0.1145, 0.6535, 0.7816], ["O", 0.372, 0.9636, 0.6796], ["Zn", 0.8907, 0.371, 0.7281], ["O", 0.7205, 0.2761, 0.8406], ["O", 0.6181, 0.7206, 0.8862], ["Zn", 0.4496, 0.5659, 0.876], ["Sr", 0.3341, 0.8075, 0.8615], ["O", 0.012, 0.9463, 0.8051], ["Zn", 0.8327, 0.9852, 0.9488], ["Sr", 0.18, 0.8285, 0.7144], ["O", 0.8234, 0.6572, 0.5915], ["O", 0.1918, 0.1288, 0.9122], ["Zn", 0.221, 0.4562, 0.8244], ["Sr", 0.4081, 0.0864, 0.6361], ["Zn", 0.5403, 0.1651, 0.821], ["Zn", 0.833, 0.4975, 0.6069], ["O", 0.5333, 0.8467, 0.6481], ["O", 0.4452, 0.3897, 0.8644], ["O", 0.8285, 0.9407, 0.6476], ["Zn", 0.8234, 0.9905, 0.6097], ["Zn", 0.3309, 0.4967, 0.9465], ["Zn", 0.7637, 0.3743, 0.6566], ["O", 0.2198, 0.0798, 0.7124], ["Zn", 0.7856, 0.7853, 0.8659], ["Zn", 0.1588, 0.6784, 0.6088], ["Sr", 0.0296, 0.2255, 0.7789], ["O", 0.0544, 0.3651, 0.7368], ["O", 0.0864, 0.5594, 0.9047], ["O", 0.6759, 0.3334, 0.9639], ["O", 0.8582, 0.1262, 0.8164], ["Zn", 0.3312, 0.2399, 0.8418], ["O", 0.1727, 0.3534, 0.5926], ["Zn", 0.5065, 0.4698, 0.658], ["Zn", 0.9503, 0.5947, 0.8909], ["Zn", 0.8411, 0.5157, 0.9504], ["Zn", 0.1841, 0.6799, 0.9376], ["O", 0.5809, 0.0935, 0.7884], ["O", 0.6791, 0.335, 0.5916], ["Zn", 0.0455, 0.9242, 0.7658], ["O", 0.5081, 0.0048, 0.5944], ["Zn", 0.995, 0.7219, 0.8321], ["O", 0.1527, 0.8395, 0.5954], ["O", 0.9189, 0.9832, 0.8628], ["O", 0.6395, 0.9202, 0.7182], ["O", 0.3325, 0.1726, 0.9652], ["O", 0.8316, 0.1551, 0.5915], ["Zn", 0.3497, 0.3016, 0.8983], ["O", 0.013, 0.252, 0.8874], ["O", 0.6674, 0.6232, 0.6399], ["O", 0.5198, 0.3197, 0.8011], ["Zn", 0.5428, 0.6368, 0.7707], ["Zn", 0.2463, 0.4617, 0.7425], ["Zn", 0.6736, 0.3257, 0.9055], ["Sr", 0.7656, 0.0966, 0.868], ["O", 0.2859, 0.6674, 0.6979], ["Zn", 0.2541, 0.1949, 0.6758], ["O", 0.6468, 0.8346, 0.9608], ["O", 0.3571, 0.8212, 0.9154], ["Zn", 0.8801, 0.3185, 0.8209], ["Sr", 0.9238, 0.7767, 0.634], ["Zn", 0.6451, 0.6406, 0.6031], ["O", 0.6494, 0.1933, 0.6439], ["Zn", 0.4623, 0.8266, 0.7341], ["O", 0.8927, 0.9047, 0.9206], ["O", 0.0558, 0.4345, 0.8057], ["O", 0.8364, 0.6786, 0.9639], ["O", 0.4893, 0.2696, 0.9154], ["Sr", 0.64, 0.4489, 0.714], ["Zn", 0.6797, 0.1752, 0.6068], ["O", 0.979, 0.9857, 0.5922], ["O", 0.8273, 0.1481, 0.9632], ["O", 0.1811, 0.7893, 0.8226], ["Zn", 0.3095, 0.1784, 0.7464], ["Zn", 0.3787, 0.3668, 0.7928], ["Zn", 0.4273, 0.1253, 0.7011], ["Zn", 0.2134, 0.9765, 0.8125], ["O", 0.1654, 0.3333, 0.9623], ["O", 0.3252, 0.4641, 0.9088], ["Zn", 0.5231, 0.7139, 0.826], ["O", 0.0964, 0.2193, 0.6857], ["O", 0.3571, 0.0829, 0.8387], ["O", 0.3294, 0.1678, 0.5933], ["Zn", 0.9912, 0.8498, 0.9475], ["Zn", 0.5042, 0.8398, 0.6096], ["Zn", 0.3297, 0.3289, 0.6075], ["Sr", 0.7208, 0.0734, 0.6742], ["O", 0.2887, 0.5642, 0.8568], ["O", 0.0088, 0.0149, 0.9666], ["O", 0.2509, 0.0327, 0.7746], ["Zn", 0.667, 0.1562, 0.9481], ["O", 0.7975, 0.4183, 0.7534], ["O", 0.4065, 0.556, 0.8023], ["O", 0.9569, 0.0238, 0.747], ["O", 0.689, 0.84, 0.7803], ["O", 0.0053, 0.4981, 0.5925], ["O", 0.4581, 0.2859, 0.6756], ["O", 0.1922, 0.258, 0.8211], ["Sr", 0.9789, 0.328, 0.9312], ["Zn", 0.4363, 0.6351, 0.7026], ["Zn", 0.4129, 0.0066, 0.7694], ["Zn", 0.0027, 0.081, 0.8307], ["O", 0.6611, 0.826, 0.5925], ["Zn", 0.7555, 0.9228, 0.7455], ["O", 0.8224, 0.3484, 0.6928], ["O", 0.2688, 0.3161, 0.7603], ["Zn", 0.3537, 0.7838, 0.6659], ["O", 0.7879, 0.5192, 0.9139], ["Zn", 0.4792, 0.8342, 0.9444], ["Zn", 0.8251, 0.6056, 0.7643], ["O", 0.499, 0.0053, 0.9628], ["O", 0.2175, 0.635, 0.6414], ["Zn", 0.1521, 0.0193, 0.6057], ["Sr", 0.0829, 0.4386, 0.6741], ["O", 0.151, 0.8292, 0.9591], ["O", 0.3361, 0.6829, 0.5926], ["O", 0.1545, 0.056, 0.6443], ["O", 0.4176, 0.6272, 0.742], ["Zn", 0.1621, 0.4444, 0.885], ["Zn", 0.1706, 0.1711, 0.9487], ["Zn", 0.6136, 0.3164, 0.7689], ["Zn", 0.0619, 0.1275, 0.7178], ["Zn", 0.2983, 0.5389, 0.6193], ["O", 0.5729, 0.6106, 0.688], ["Zn", 0.503, 0.332, 0.9514], ["Zn", 0.8163, 0.7918, 0.8029], ["O", 0.9552, 0.2508, 0.6427], ["O", 0.69, 0.7076, 0.8315], ["O", 0.8914, 0.6673, 0.8636], ["Zn", 0.0166, 0.1199, 0.6505], ["O", 0.7248, 0.1892, 0.9113], ["O", 0.546, 0.8912, 0.8355], ["O", 0.8929, 0.5471, 0.6434], ["Sr", 0.3347, 0.0193, 0.9296], ["Zn", 0.6456, 0.7632, 0.6585], ["O", 0.497, 0.4971, 0.9624], ["Sr", 0.675, 0.4826, 0.8369], ["O", 0.3188, 0.8335, 0.7514], ["Zn", 0.6654, 0.9874, 0.8044], ["Sr", 0.6721, 0.6671, 0.9281], ["O", 0.3256, 0.6586, 0.962]]}, "definitions": "The barrier for holes is the channel's valence edge less the insulator's, and that for electrons is the insulator's conduction edge less the channel's. By our own rule, the glass's valence edge passes over one filled level for every 20 anions, which in oxides usually puts it 0.2 to 0.7 eV under the highest, and with nitrogen can put it further. Its conduction edge passes over up to as many empty levels that are spread over fewer than ten atoms.", "run_times": ["r²SCAN and HSE06 on the channel's crystal (4 atoms): 11 s on 16 vCPUs (Intel Xeon).", "melt, quench and vibrations of the glass with PET-MAD, 6 runs (130 atoms): 2,488 to 2,893 s each on 4 vCPUs (AMD EPYC).", "r²SCAN relaxation of the glass in the DFT code, 6 runs (130 atoms): 944 to 1,927 s each on 16 vCPUs (Intel Xeon).", "levels of the glass in the DFT code, once with HSE06 and twice with dielectric-dependent PBE0, 6 runs (130 atoms): 876 to 1,721 s each on 16 vCPUs (Intel Xeon).", "melt and quench of the insulator on the channel with PET-MAD, 10 runs (317 atoms): 658 to 2,556 s each on 16 vCPUs (AMD EPYC, Intel Xeon).", "r²SCAN relaxation of the stack in the DFT code, 10 runs (407 atoms): 626 to 1,497 s each on 16 vCPUs (Intel Xeon)."]}